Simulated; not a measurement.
{"material": "amorphous Ti₅₁W₂₂Si₁₅Nb₁₂ oxide", "nominal_atomic_percent": {"Nb": 3.66, "O": 69.51, "Si": 4.57, "Ti": 15.55, "W": 6.71}, "how_its_cells_were_made": "The learned potential PET-MAD-S 1.6 cooled 6 melts of about 100 atoms (starting temperature 3100 to 3500 K) at 68 to 76 K/ps, with its pressure corrected to DFT's, to 45% of their starting temperature, and then to 300 K in a few ps. VASP, in r²SCAN+rVV10 without spin, then relaxed each glass's atoms and volume at 0 K. Springs kept the hot anions from pairing. So fast a quench leaves more disorder than a real glass has, and the composition may really crystallise or unmix.", "cells": 6, "density": {"method": "The volume that VASP's r²SCAN+rVV10 gave after the learned potential's quench.", "known_error": "It was 4% from the measured density (root mean square) in 45 oxide glasses and dense films.", "g_per_cm3": 4.46}, "thermal_conductivity": {"method": "Calculated by the harmonic theory of Allen and Feldman, in r²SCAN+rVV10 without spin, by our plane-wave PAW DFT code. That relaxed each cell's atoms again at its volume, to 0.003 eV/Å, and found its force constants by perturbation theory, at 500 eV and Γ. They were interpolated to 4×4×4 wavevectors, with the long-ranged forces of the Born charges. A mode's diffusivity sums its couplings to the others by the heat flux, and we gave that sum's delta function a Gaussian's standard deviation of 1.1 to 1.2 meV, which is four spacings of the lower half of the modes. The modes have Bose–Einstein statistics, and the structure is frozen at every temperature. Anharmonicity, the long free paths of sound waves, any electrons' heat and a film's interfaces are left out.", "known_error": "It usually reads low, and it failed its check on films. For about 55 bulk oxide glasses at room temperature, it gave a median 0.8 of the measured value, and 0.65 to 1.1 for eight in ten. About a quarter of those were measured as diffusivities, which we multiplied by our own heat capacities. For 19 oxide and nitride films the median was 0.8 too, but that range was 0.5 to 1.6, and it predicted the changes between one laboratory's films no better than assuming none. In–Zn and In–Ga–Zn oxides read 0.45 to 0.75, and no oxide of Hf or Zr could be checked. Other temperatures are nearly unchecked, and the cold values can be much lower still, as Si₃N₄'s was at 100 K.", "numerical_tests": "In tests on three to fourteen oxide cells each, other k-points, a higher cutoff or HSE06 moved the value at 300 K by under 2%. Twice the atoms moved Al₂O₃'s by 2%, and SiO₂'s by −1 ± 8%. VASP's force constants, with our own sum, agreed within 3% in two cells.", "cautions": ["Some of these results are doubtful; see the notes after them."], "at_300_k_w_per_m_k": 0.819, "its_standard_error_over_the_cells": 0.02, "by_cell_at_300_k_w_per_m_k": {"1": 0.847, "2": 0.8, "3": 0.903, "4": 0.773, "5": 0.788, "6": 0.805}, "thermal_diffusivity_at_300_k_mm2_per_s": 0.37, "by_temperature_w_per_m_k": {"100 K": 0.401, "150 K": 0.56, "200 K": 0.674, "250 K": 0.757, "300 K": 0.819, "400 K": 0.903, "500 K": 0.953, "600 K": 0.984}, "notes_on_the_results": {"cautions": ["In cell 5, some interpolated modes away from Γ are imaginary, and are left out."]}}, "minimum_thermal_conductivity": {"method": "Cahill and Pohl's formula, for comparison, with the speeds of sound from Voigt's averages of VASP's r²SCAN+rVV10 elastic constants. For those a learned potential proposed how the ions follow a strain.", "known_error": "For about 75 oxides and nitrides, the value at 300 K was a median 1.0 times the measured one, and 0.7 to 1.6 for eight in ten. Such cells' Young's moduli average about a fifth under the measured ones, so the speeds are probably a tenth low.", "longitudinal_and_transverse_speeds_km_per_s": [4.92, 2.69], "at_300_k_w_per_m_k": 0.92, "at_high_temperature_w_per_m_k": 1.0}, "thermodynamics": {"method": "Our harmonic sums over the same r²SCAN+rVV10 modes of our DFT code, at constant volume.", "known_error": "They weren't checked against measurements. They leave out anharmonicity, expansion, the glass transition and the configurational entropy.", "heat_capacity_j_per_g_k": {"100 K": 0.197, "150 K": 0.302, "200 K": 0.384, "250 K": 0.448, "300 K": 0.497, "400 K": 0.563, "500 K": 0.604, "600 K": 0.63}, "vibrational_entropy_at_300_k_j_per_k_and_mole_of_atoms": 18.0, "zero_point_energy_mev_per_atom": 78.7}, "vibrations": {"method": "Our sums over the same harmonic r²SCAN+rVV10 modes and Allen–Feldman diffusivities of our DFT code, with the cells pooled. A participation ratio is 1 where all atoms share a mode's energy equally.", "known_error": "They weren't checked against measurements. In four cells of various glasses, VASP's wavenumbers agreed within about 5 cm⁻¹ (root mean square). So small a cell describes the lowest band poorly, and overstates a localised mode's participation ratio.", "columns": ["per cent of the modes", "their mean diffusivity in mm²/s", "per cent of the conductivity at 300 K", "their mean participation ratio at Γ", "per cent of the infrared intensity at Γ, by the Born charges of every cell"], "by_wavenumber_per_cm": {"0 to 100": [8.0, 0.601, 18.3, 0.25, 0.7], "100 to 200": [15.3, 0.446, 25.0, 0.43, 3.4], "200 to 300": [17.1, 0.388, 22.5, 0.45, 9.5], "300 to 400": [15.5, 0.31, 14.7, 0.41, 11.8], "400 to 500": [11.3, 0.232, 6.9, 0.32, 13.3], "500 to 600": [7.6, 0.231, 3.9, 0.24, 14.8], "600 to 700": [7.3, 0.245, 3.2, 0.22, 15.7], "700 to 800": [4.9, 0.328, 2.3, 0.21, 12.9], "800 to 900": [4.9, 0.325, 1.8, 0.21, 9.7], "900 to 1000": [4.9, 0.246, 1.0, 0.19, 4.5], "1000 to 1100": [2.9, 0.183, 0.4, 0.09, 3.1], "1100 to 1200": [0.4, 0.066, 0.0, 0.03, 0.6]}}, "dielectric_response": {"method": "Perturbation theory in r²SCAN+rVV10 by our DFT code, on a shifted 2×2×2 mesh, with the ions' part from the harmonic modes at Γ. One soft mode can dominate that part in a cell, so these are medians over every cell.", "known_error": "These weren't themselves checked against measurements. In 356 oxide cells both constants were a median 2% above those of a method in VASP, whose static constant erred by about 25% against measured oxides. That one was 1.6 to 1.8 times too high for five of nine films with much La or Zr, and only 0.4 to 0.6 of the four highest measured constants, those of Nb₂O₅, SrTa₂O₆, LaLuO₃ and a bismuth borate.", "electronic_dielectric_constant": 4.33, "static_dielectric_constant": 19.3, "mean_born_charges_e": {"Nb": 6.34, "O": -2.33, "Si": 4.15, "Ti": 5.2, "W": 5.91}}, "run_times": ["r²SCAN+rVV10 relaxation, perturbation theory with a field and Allen–Feldman sums in our DFT code, 6 runs (98 to 102 atoms): 551 to 696 s each on 16 vCPUs (AMD EPYC)."]}